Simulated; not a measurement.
{"formula": "HfCoRh2", "space_group": "P4/mmm", "property": "electric field gradients and quadrupole couplings", "method": {"name": "r²SCAN", "program": "dft", "known_error": "In our tests on 74 crystals, none a known magnet or with a U, 83 quadrupole couplings lay typically 10% from the measured ones, but small ones can be far off, and in four salts with nearly degenerate d orbitals Fe's Mössbauer splittings were mostly 1.6 to 3 times too large."}, "notes": ["The gradients are for atoms at rest. Vzz is the tensor's principal value of largest size. A coupling is the size of eQVzz/h, for the isotope's tabulated quadrupole moment Q (Stone, IAEA, INDC(NDS)-0833, 2021).", "Spin–orbit coupling is left out, which can move the gradients at and beside Hf. In our tests it moved some heavy elements' by next to nothing, and Bi's in Bi₂Se₃ by over half.", "The gradients are those of the magnetic state, whose order, uneven filling of the orbitals or slight distortion can give a site a gradient or an asymmetry that the structure's symmetry forbids. Where it makes a site's atoms differ, the largest is given. An NQR line leaves out the hyperfine field of that order, which would split it.", "The remaining notes are on the crystal's structure and ground state.", "r²SCAN puts the magnetic metals Cr, Fe and Co too low in energy beside many of their compounds, so one that has been made can seem unstable, most of all where that element is among its competing phases.", "r²SCAN can give a metal moments that are too large, or that the real one lacks, and can choose the wrong order."], "caution": "Some of these results are doubtful; see the notes after them.", "structure": {"cell": {"a": 4.03, "c": 3.623}, "sites": [["Hf", "1a", 0, 0, 0], ["Co", "1c", 0.5, 0.5, 0], ["Rh", "2e", 0, 0.5, 0.5]], "relaxed_in": "r²SCAN", "starting_structure": "a calculated one from the Alexandria database"}, "values": {"sites": {"Hf": {"Vzz_1e21_V_per_m2": -0.9, "asymmetry": 0.0, "isotope": "177Hf", "quadrupole_coupling_size_MHz": 73.3, "highest_NQR_line_MHz": 15.7}, "Co": {"Vzz_1e21_V_per_m2": 6.46, "asymmetry": 0.0, "Vzz_axis": "along c", "isotope": "59Co", "quadrupole_coupling_size_MHz": 65.6, "highest_NQR_line_MHz": 14.0}, "Rh": {"Vzz_1e21_V_per_m2": -7.59, "asymmetry": 0.52}}}, "ground_state": {"method": "r²SCAN", "program": "dft", "energy_above_hull_meV_per_atom": 47, "magnetic_order": "ferromagnetic"}, "notes_on_the_results": {"notes": ["By Löwdin's projections, Co's d orbitals hold 7.56 electrons, and dxy + dx²−y² − (dxz + dyz)/2 − dz² is +0.30, with z along the axis of Vzz. These counts move charge from anions to cations, so they compare only between sites with like neighbours, and to about 0.03 electron. A positive imbalance makes Vzz more positive, but uneven p orbitals, which aren't counted, often outweigh it.", "At Hf and Rh, a coarser mesh of k-points may change the gradient by up to a quarter, or by 0.04 × 10²¹ V/m² where it is small."]}, "run_times": {"this_property": ["r²SCAN single point with electric field gradients, 2 runs (4 atoms, spin-polarised): 50 s (6,400 k-points) and 92 s (16,464 k-points) on 16 vCPUs (AMD EPYC).", "r²SCAN single point (4 atoms, 3,528 k-points, spin-polarised): 2.2 min on 4 vCPUs (Intel Xeon).", "Together these used 47 vCPU-minutes."]}}